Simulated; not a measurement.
{"series": "Crystals of M2(C2H12B2N)6 (C2H12B2N is [BH3-][N+]([BH3-])(C)C)", "what_changes": "the metal M, or the crystal's form", "about": "These values are gathered from the members' own records, and the series may have further members that aren't given here. A pair of members is compared in the methods that have both. The methods disagree on it if two put it in opposite orders, each by more than any stated margin, and it's otherwise too close to tell if one is within that margin. Signs are counted likewise. A percentage is null where the mean size is within the margin. Agreement between methods doesn't show that they're right.", "quantities": [{"quantity": "the static energy of sublimation, in kJ/mol", "methods_and_checks": ["Plane-wave PAW DFT in VASP 6.6.1, at 520 eV, without spin–orbit coupling. rev-vdW-DF2 relaxed the crystal, with its cell and in its starting symmetry unless a mode at Γ proved clearly unstable, and the free molecule. r²SCAN-D4, r²SCAN+rVV10 and, in all but the dearest crystals, PBE0-D4 are single points on those structures. The compound is taken to stay this crystal and to evaporate whole: melting, other crystal forms, the loss of a ligand and decomposition weren't calculated, so a value doesn't show that it can be sublimed. In a check against measurements, rev-vdW-DF2 met our marks for enthalpies and temperatures, but missed our mark for changes between like compounds. They're mostly halides, carbonyls, cyclopentadienyls and β-diketonates, with no amide or alkoxide. Some vibrations, single points and gases' shapes were redone after its first scores. On 69 measured crystals the enthalpy's mean error was 13% in rev-vdW-DF2, 13% in r²SCAN-D4, 19% in r²SCAN+rVV10 and 11% in PBE0-D4, with biases of +8%, +3%, +17% and +3%. Part of that is the measurements', as two of one compound differ by 13% on average, in the 39 that have several. In rev-vdW-DF2 the change between 92 like pairs was off by 14 kJ/mol (81% of its mean size), with the right sign in 40 of the 53 changes of 10 kJ/mol or more. On 29, the kelvins at which a measured pressure is reached were off by 8%, 12%, 8% and 12%, in that order of methods, and the pressures by a mean 1.0, 1.6, 1.0 and 1.7 powers of ten. For the 16 metal-organics, hypothetical packings included, log10 of the calculated pressure over the measured one averaged +1.2, +1.9, +0.1 and +2.4, and 9 M(acac)3's entropies of sublimation were 12 to 20% too high, which r²SCAN+rVV10's high enthalpies offset. Hypothetical packings were off by 24% in 25 enthalpies and 15% in 6 temperatures, in rev-vdW-DF2. The worst temperature, ZrBr4's, was off by -44%."], "members": [{"member": "Y2(C2H12B2N)6 in Pna2_1, COD 4329591", "note": "In the gas the longest Y–B is over 15% longer than in the crystal, so the molecule's own bonding changes as it leaves. Its mean bonds are still over the crystal's bonded pairs.", "rev-vdW-DF2": 205.1, "r²SCAN-D4": 165.2, "r²SCAN+rVV10": 192.3, "PBE0-D4": 163.6}, {"member": "La2(C2H12B2N)6 in Pna2_1, hypothetical, packed as its analogue in COD 4329591", "rev-vdW-DF2": 181.8, "r²SCAN-D4": 143.9, "r²SCAN+rVV10": 167.8, "PBE0-D4": 146.5}, {"member": "Er2(C2H12B2N)6 in Pna2_1, COD 4101916", "rev-vdW-DF2": 210.6, "r²SCAN-D4": 168.5, "r²SCAN+rVV10": 197.9, "PBE0-D4": 168.9}], "agreement": {"margin": 2.0, "all methods": {"on_each_member's_sign": {"agree": 3, "disagree": 0}, "on_each_pair's_order": {"agree": 3, "disagree": 0}}, "r²SCAN-D4 against rev-vdW-DF2": {"on_each_member's_sign": {"agree": 3, "disagree": 0}, "on_each_pair's_order": {"agree": 3, "disagree": 0}, "mean_difference": -40.0, "mean_absolute_difference_as_percent_of_the_mean_size": 20.1, "mean_absolute_difference_in_changes_between_members_as_percent_of_their_mean_size": 14.6}, "r²SCAN+rVV10 against rev-vdW-DF2": {"on_each_member's_sign": {"agree": 3, "disagree": 0}, "on_each_pair's_order": {"agree": 3, "disagree": 0}, "mean_difference": -13.2, "mean_absolute_difference_as_percent_of_the_mean_size": 6.6, "mean_absolute_difference_in_changes_between_members_as_percent_of_their_mean_size": 4.5}, "PBE0-D4 against rev-vdW-DF2": {"on_each_member's_sign": {"agree": 3, "disagree": 0}, "on_each_pair's_order": {"agree": 3, "disagree": 0}, "mean_difference": -39.5, "mean_absolute_difference_as_percent_of_the_mean_size": 19.8, "mean_absolute_difference_in_changes_between_members_as_percent_of_their_mean_size": 22.2}}}]}